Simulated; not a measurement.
{"formula": "Cu3FeCmTi3O12", "space_group": "R-3", "property": "Bader charges", "method": {"name": "r²SCAN+U (U = 3 eV on Cu, 2.5 eV on Fe and 1.4 eV on Ti), with Bader's analysis of the density", "program": "our DFT code", "known_error": "In our tests on over 100 crystals, our DFT code's and VASP's mean charges of an element differed by 0.01 e in the median, and by about 0.3 e at most, in perchlorates, where our DFT code's match a calculation with all the electrons."}, "notes": ["A Bader charge is not an oxidation state: in a salt it's usually smaller, and in an alloy it also counts how the atoms share the space.", "Our own script averages the atoms' charges, and gives any maximum of the density on a bond between two like atoms of a non-metal or metalloid to those atoms.", "The values leave out spin–orbit coupling.", "The remaining notes are on the crystal's structure and ground state.", "Nearly all the compounds of Cm from which the hull is built are copies of like elements' compounds, so a missing competing phase is likelier than usual.", "In our tests on ten oxides and oxychlorides of divalent Cu, the gap in r²SCAN with a U missed measured ones by 0.4 eV on average, and was from 1.0 too narrow to 0.4 too wide.", "With spin–orbit coupling a gap in r²SCAN+U is usually too narrow, so it needn't be nearer the real one than the gap without.", "r²SCAN+U can choose the wrong magnetic order, or give one to a crystal that really has none.", "Where Cu is beyond divalent, the gap and the moments can be false: r²SCAN with a U gave both to LaCuO₃, whose films are paramagnetic metals (Wang et al., arXiv:2504.07369, 2025)."], "caution": "The crystal's structure or ground state is in some doubt; see the notes after the results.", "values": {"mean_charges_e": {"Cu": 1.22, "Fe": 1.95, "Cm": 2.13, "Ti": 2.39, "O": -1.24}, "mean_basin_volumes_Å3": {"Cu": 9.8, "Fe": 7.3, "Cm": 15.1, "Ti": 6.7, "O": 11.2}}, "structure": {"cell": {"a": 10.531, "c": 6.433}, "sites": [["Cu", "9d", 0.5, 0, 0.5], ["Fe", "3a", 0, 0, 0], ["Cm", "3b", 0, 0, 0.5], ["Ti", "9e", 0.5, 0, 0], ["O", "18f", 0.0179, 0.1626, 0.1856], ["O", "18f", 0.0413, 0.2592, 0.5832]], "relaxed_in": "r²SCAN+U (U = 3 eV on Cu, 2.5 eV on Fe and 1.4 eV on Ti)", "starting_structure": "a guess, made by putting other elements into another crystal's structure, with its cell estimated from like compounds, by learned potentials and a fit to DFT's volumes"}, "ground_state": {"method": "r²SCAN+U", "program": "our DFT code", "energy_above_hull_meV_per_atom": 9, "magnetic_order": "ferrimagnetic"}, "notes_on_the_results": {"notes": ["The remaining notes are on the crystal's structure and ground state.", "One compound that might be among its lowest competing phases, FeCm₅Ti₄O₁₇ (structure by analogy, space group P2_1/c, with 108 atoms in its primitive cell), went uncalculated, so the energy above the hull may be too low."]}, "run_times": {"this_property": ["Our DFT code, r²SCAN+U single point with Bader charges (20 atoms, 6×6×6 k-mesh, spin-polarised): 48 s on 16 vCPUs (Intel Xeon)."]}}